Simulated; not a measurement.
{"formula": "Ti3PoCl7", "space_group": "P3m1", "property": "refractive index and optical absorption", "method": {"name": "r²SCAN+U+rVV10 by independent particles, moved to HSE06's gap, without excitons, local fields, phonons or spin–orbit coupling", "program": "dft", "known_error": "We have no test on magnets, and in our tests on 54 other crystals with direct gaps over 1.2 eV, it missed the refractive index measured below the gap by 3% on average."}, "notes": ["In a magnet one shift for all transitions is crude, and those within an ion's own shell, which colour many such crystals, are missing. Local fields would lower the index and the absorption most for light polarised perpendicular to its layers. In our tests on four layered semiconductors, that index less the one within the layers was 0.2 to 0.6 too high, so a large birefringence may be half the real one, and a small one many times too small or of the wrong sign. If p, d or f levels of Po form a band edge, spin–orbit coupling mixes them, which can brighten a weak or forbidden transition, though not one that parity forbids, and can shrink the spread between polarisations.", "HSE06 can hold up moments and open a false gap in a compound that is really a metal, as many with one d electron or a mixed valence are.", "The onsets share the error of HSE06's gap. In our tests on 44 magnetic insulators of 3d metals, HSE06 missed the measured gap, mostly an edge of absorption, by 0.7 eV on average, and was usually too wide.", "The remaining notes are on the crystal's structure and ground state.", "Nearly all the compounds of Po from which the hull is built are copies of like elements' compounds, so a missing competing phase is likelier than usual.", "Without spin–orbit coupling, the gap in r²SCAN+U+rVV10 of a compound of Pb, Bi or Po can be far wider than the real one, as it is in PbTe and Bi₂Te₃.", "With spin–orbit coupling a gap in r²SCAN+U+rVV10 is usually too narrow, so it needn't be nearer the real one than the gap without.", "r²SCAN+U+rVV10 can choose the wrong magnetic order, or give one to a crystal that really has none.", "A U can give moments to a compound with one d electron that really has none, as it does the metal SrVO₃, and VO₂, whose ions really pair."], "caution": "Some of these results are doubtful; see the notes after them.", "values": {"refractive_index_at_long_wavelengths": 2.16, "electronic_permittivity": 4.65, "refractive_index_at_589_nm": 2.48, "refractive_index_at_589_nm_by_polarisation": {"across c": 2.61, "along c": 2.21}, "birefringence_at_long_wavelengths": 0.126, "birefringence_at_589_nm": 0.402, "abbe_number": null, "onset_of_direct_absorption_at_1_per_μm_eV": 2.25, "onset_above_band_gap_eV": 0.11, "onset_of_direct_absorption_at_10_per_μm_eV": 2.36, "direct_absorption_at_589_nm_per_μm": 0, "efficiency_of_an_ideal_solar_cell_0.5_μm_thick_by_direct_absorption_percent": 16.4}, "structure": {"cell": {"a": 7.252, "c": 6.365}, "sites": [["Ti", "3d", 0.1631, 0.8369, 0], ["Po", "1a", 0, 0, 0.3049], ["Cl", "1b", "1/3", "2/3", 0.766], ["Cl", "3d", 0.4921, 0.5079, 0.2017], ["Cl", "3d", 0.8387, 0.1613, 0.7885]], "relaxed_in": "r²SCAN+U+rVV10 (U = 1.4 eV on Ti)", "starting_structure": "a guess, made by putting other elements into another crystal's structure, with its cell estimated from like compounds, by learned potentials and a fit to DFT's volumes"}, "ground_state": {"method": "r²SCAN+U+rVV10", "program": "dft", "energy_above_hull_meV_per_atom": 65, "magnetic_order": "ferromagnetic", "kind_of_order_is_decided_in_this_method": false}, "notes_on_the_results": {"notes": ["Those differ slightly, which adds to the error of any difference between the runs, and can by itself fail a check.", "Every transition is moved up by 1.03 eV, which makes the least direct gap 2.25 eV, as in HSE06. The band gap in HSE06 is 2.15 eV, and without phonons nothing is absorbed between the two. The spectrum's run in the DFT code moved the transitions up by 0.79 eV, and our own script moved them from there to HSE06's direct gap, keeping their dipoles and finding the change in ε₁ by the Kramers–Kronig relation.", "The transition across r²SCAN+U+rVV10's least direct gap, at H, is weak: its Kane energy 2|p|²/m is 0.18 eV, as a mean over polarisations (0.27 across c and 0.00 along c). The first transition at that point whose mean Kane energy is 1 eV or more lies 2.65 eV higher.", "Some polarisation reaches 1 per μm at 2.25 eV, and at 2.38 eV all of them do, a spread of 0.13 eV. By axis, it is first reached at 2.25 eV across c and 2.38 eV along c.", "Up to 9 eV, the mean ε₂, smoothed by 0.1 eV, has peaks of 3.2 at 2.5 eV, 3.0 at 3.8 eV, 6.4 at 5.3 eV and 3.8 at 8.2 eV.", "The mean index doesn't rise from 656 nm to 486, where it is 2.35 and 1.94, so it has no Abbe number.", "The mean indices, the absorption, its onsets and the efficiency are from n and k averaged over the three principal polarisations, whose permittivities are the eigenvalues of the complex tensor. The electronic permittivity is the mean of those eigenvalues in the static limit, and so needn't be the mean index squared.", "Sunlight (AM1.5G) offers 11.6 mA/cm² above the band gap of 2.15 eV, of which a film 500 nm thick on a mirror, with no reflection at its front, absorbs 9.7 by direct transitions. With only the radiative loss of a perfect absorber with that gap, a film's efficiency would be 16.4%.", "Spin–orbit coupling, which is left out, narrows the band gap by an estimated 0.20 eV, and may move the onsets by as much. The absorption at 589 nm could then be much stronger.", "The HSE06 gap to which the spectrum is moved is itself unsure. Another state of the electrons lies only 1.6 meV per atom above the one that is taken, and has a gap of about 1.9 eV, so the shift hangs on a very small difference in energy.", "The remaining notes are on the crystal's structure and ground state.", "The magnetic order is undecided, since the lowest states are too close to rank with confidence.", "The gap depends on the order: in r²SCAN+U+rVV10 and on the same k-points, another state, with opposed spins and no net moment, has a gap that is 0.07 eV wider."]}, "run_times": {"this_property": ["HSE06 single point with band energies (11 atoms, 36 k-points, bands at 2 k-points, spin-polarised): 1.9 min on 16 vCPUs (Intel Xeon).", "PBEsol+U single point (11 atoms, 9 k-points, spin-polarised): 26 s on 4 vCPUs (Intel Xeon).", "PBEsol+U single point (11 atoms, 9 k-points, spin-polarised): 6 s on 16 vCPUs (Intel Xeon).", "PBEsol+U search for the lowest filling of the orbitals (11 atoms, 9 k-points, spin-polarised, light settings): 2.8 min on 4 vCPUs (Intel Xeon).", "HSE06 single point with band energies (11 atoms, 36 k-points, bands at 2 k-points, spin-polarised): 7.4 min on 16 vCPUs (Intel Xeon).", "r²SCAN+U+rVV10 single point with independent-particle optics, 2 runs (11 atoms, 150 k-points, spin-polarised): 57 s (1 k-point for the optics, 33 empty bands) and 3.6 min (68 empty bands, k·p interpolation between the k-points) on 16 vCPUs.", "Together these used 3.9 vCPU-hours.", "Of these, the runs added for a hybrid functional (methods run: HSE06, PBEsol+U) used 2.7 vCPU-hours.", "Of these, the runs added for an absorption spectrum (methods run: r²SCAN+U+rVV10) used 73 vCPU-minutes.", "A calculation may also rest on runs that weren't added for it."]}}